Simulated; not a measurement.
{"formula": "CsHgAlF6", "space_group": "Imma", "property": "relaxed structure and formation energy", "method": {"name": "r²SCAN", "program": "dft", "known_error": "On oxides and halides in our tests, it missed measured formation enthalpies by 0.07 eV per atom and volumes by 1% on average. Its competing phases and elements may have used any of our builds. Put on one zero, their energies agreed within 0.13 meV per atom in nine of ten, but about one magnetic run in fifty ended in another state."}, "notes": ["The values with spin–orbit coupling rest on a further run, with no atom moved. All the others leave it out.", "The hull is built from a list of measured and predicted phases of these elements, in the same method. Most of those were relaxed by a learned potential and then loosely by DFT, which in a few left the potential's cell as it was.", "A label such as F1 counts that element's sites, in the structure's order.", "The formation energy is relative to bcc Cs, solid Hg, fcc Al and F₂ molecules.", "The gap of a halide in r²SCAN is typically 25 to 35% too narrow, by our tests.", "With spin–orbit coupling a gap in r²SCAN is usually too narrow, so it needn't be nearer the real one than the gap without."], "caution": "Some of these results are doubtful; see the notes after them.", "structure": {"cell": {"a": 7.695, "b": 7.279, "c": 10.292}, "sites": [["Cs", "4e", 0, 0.25, 0.6497], ["Hg", "4c", 0.25, 0.25, 0.25], ["Al", "4a", 0, 0, 0], ["F", "4e", 0, 0.25, 0.3553], ["F", "4e", 0, 0.25, 1.0121], ["F", "16j", 0.165, -0.0092, 0.1237]], "relaxed_in": "r²SCAN", "before_relaxation": {"source": "a guess, made by putting other elements into a known structure and scaling its cell", "space_group": "Imma", "cell": {"a": 7.28, "b": 7.754, "c": 10.639}, "sites": [["Cs", "4e", 0, 0.25, 0.6279], ["Hg", "4c", 0.25, 0.25, 0.25], ["Al", "4a", 0, 0, 0], ["F", "4e", 0, 0.25, 0.3487], ["F", "4e", 0, 0.25, 0.9637], ["F", "16j", 0.192, 0.0217, 0.1274]]}}, "values": {"formation_energy_eV_per_atom": -2.987, "energy_above_hull_meV_per_atom": 0, "cohesive_energy_eV_per_atom": 4.1, "band_gap_eV": 3.24, "gap_is_direct": true, "least_direct_gap_eV": 3.24, "density_g_per_cm3": 5.47, "volume_Å3_per_atom": 16.01, "magnetic_order": "none", "formation_energy_with_spin_orbit_eV_per_atom": -2.98, "band_gap_with_spin_orbit_eV": 3.11, "least_direct_gap_with_spin_orbit_eV": 3.11, "dimensions_of_bonding": 3, "is_polar": false, "nearest_neighbours_Å": {"Al–F": 1.8, "Hg–F": 2.21, "Cs–F": 3.03}, "neighbours": {"Cs": "12 F (9 at 3.03 to 3.18 and 3 at 3.64 to 3.73 Å) [6 more F at 4.19 to 4.26 Å]", "Hg": "6 F (2 at 2.21 and 4 at 2.38 Å) [HgF₆ octahedron, angles 75 to 105°]", "Al": "6 F (4 at 1.80 and 2 at 1.82 Å) [AlF₆ octahedron]", "F1": "2 Hg at 2.21 Å (121° apart) and 3 Cs (1 at 3.03 and 2 at 3.64 Å)", "F2": "2 Al at 1.82 Å (172° apart)", "F3": "1 Al at 1.80 Å, 1 Hg at 2.38 Å (Al–F–Hg 123°) and 2 Cs at 3.13 and 3.18 Å"}, "shortest_distances_of_other_pairs_Å": {"Al–Al": 3.64, "Hg–Al": 3.69, "Hg–Hg": 3.85}, "lowest_mixture_of_other_formulas": [{"formula": "CsAlF4", "space_group": "P-62m", "share_of_atoms": 0.667, "formation_energy_eV_per_atom": -3.653, "structure_is_from": "the Materials Project"}, {"formula": "HgF2", "space_group": "Fm-3m", "share_of_atoms": 0.333, "formation_energy_eV_per_atom": -1.614, "structure_is_from": "the Materials Project"}], "energy_above_that_mixture_meV_per_atom": -14}, "notes_on_the_results": {"notes": ["DFT reaches this structure both by itself and after a learned potential has taken the relaxation's first steps. No distortion of lower symmetry was looked for, except any that an order of spins or orbitals brings, so the crystal may be unstable against one.", "The crystal's relaxation moved far from the starting structure.", "Through its 6 F, Hg shares corners with 2 Hg (Hg–F–Hg 121°) and 4 Al. Through its 6 F, Al shares corners with 4 Hg and 2 Al (Al–F–Al 172°). That count leaves out Cs.", "Another structure of this formula, one built by analogy with a form of CsAgAlF₆, in space group Pnma, lies 2 meV per atom below the crystal, which counts as a tie, and has nearly the same volume.", "No moments survive from a start with parallel spins.", "The band gap is direct, at Γ."]}, "run_times": {"relaxation_and_ground_state": ["The learned potential PET-MAD, first guess at the structure, which DFT may not use (18 atoms): 14 s on 4 vCPUs (AMD EPYC).", "r²SCAN single point, 4 runs (18 atoms): from 5 s (3×3×3 k-mesh) to 12 s (5×5×5 k-mesh) on 4 vCPUs (AMD EPYC), summing to 38 s.", "r²SCAN relaxation (18 atoms, 45 k-points, 6 steps): 10 s on 16 vCPUs (Intel Xeon).", "r²SCAN relaxation, 2 runs (18 atoms, 3×3×3 k-mesh): 10 s (2 steps) and 14 s (7 steps) on 4 vCPUs (AMD EPYC).", "r²SCAN single point with band energies (18 atoms, 45 k-points, bands at 54 k-points): 11 s on 16 vCPUs (Intel Xeon).", "r²SCAN single point with band energies (18 atoms, 45 k-points, bands at 4 k-points): 6 s on 4 vCPUs (AMD EPYC).", "r²SCAN+SOC single point with band energies, 2 runs (18 atoms, 3×3×3 k-mesh): 7 s (bands at 9 k-points) and 12 s (with a search for the band edges over many further k-points) on 16 vCPUs.", "Together these used 16 vCPU-minutes."]}}